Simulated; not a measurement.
{"formula": "Sr3Ga2P4", "space_group": "Pnnm", "property": "effective masses", "method": {"name": "r²SCAN+rVV10 without spin–orbit coupling or phonons, as the bare bands' conductivity masses, averaged over each edge's carriers at 300 K", "program": "The DFT code and BoltzTraP2 26.3.1", "known_error": "In our tests against HSE06 with spin–orbit coupling, r²SCAN's mean masses were 8% off for the electrons of 12 semiconductors and 13% off for the holes of nine, which were mostly too light."}, "notes": ["A carrier's mass is the harmonic mean over directions.", "The distance to the next band is the least at one k-point, among the states within 0.1 eV of the edge."], "caution": "The crystal's structure or ground state is in some doubt; see the notes after the results.", "values": {"electron_mass_mₑ": 0.35, "electron_masses_by_direction_mₑ": {"along c": 0.14, "along a": 1.3, "along b": 1.7}, "electron_density_of_states_mass_mₑ": 0.92, "effective_density_of_conduction_states_at_300_K_per_cm3": 2.2e+19, "conduction_bottom_at": "Γ", "distance_to_the_next_conduction_band_eV": 0.0, "hole_mass_mₑ": 0.44, "hole_masses_by_direction_mₑ": {"along c": 0.2, "along b": 0.68, "along a": 6.5}, "hole_density_of_states_mass_mₑ": 0.99, "effective_density_of_valence_states_at_300_K_per_cm3": 2.5e+19, "valence_top_at": "Γ", "distance_to_the_next_valence_band_eV": 0.15}, "structure": {"cell": {"a": 6.853, "b": 15.832, "c": 4.104}, "sites": [["Sr", "2a", 0, 0, 0], ["Sr", "4g", 0.297, 0.2006, 0], ["Ga", "4g", 0.1258, 0.4176, 0], ["P", "4g", 0.219, 0.5634, 0], ["P", "4g", 0.2601, 0.841, 0]], "relaxed_in": "r²SCAN+rVV10", "starting_structure": "a calculated one from the Open Quantum Materials Database"}, "ground_state": {"method": "r²SCAN+rVV10", "program": "dft", "energy_above_hull_meV_per_atom": 25, "magnetic_order": "none"}, "notes_on_the_results": {"notes": ["The remaining notes are on the crystal's structure and ground state.", "The crystal lies 25 meV per atom above another structure of this formula, one from the Materials Project in space group C2/c.", "At its size, the gap in r²SCAN+rVV10 is typically 20 to 40% too narrow, by our tests, and can be under half the real one."]}, "run_times": {"this_property": ["r²SCAN+rVV10 single point with band energies, 6 runs (18 atoms, 48 k-points): from 8 s (bands at 33 k-points) to 32 s (bands at 320 k-points) on 16 vCPUs (AMD EPYC), summing to 2.1 min.", "BoltzTraP2, band interpolation and Boltzmann transport (18 atoms, 6 bands, 522 irreducible k-points): 12 s on 4 vCPUs (AMD EPYC).", "Together these used 34 vCPU-minutes."]}}